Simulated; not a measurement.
{"formula": "RbBr", "space_group": "Fm-3m", "property": "relaxed structure and ground state", "method": {"name": "RPBE", "program": "dft", "in_general": "The crystal is relaxed with density functional theory in a plane-wave PAW code, using RPBE, a GGA functional, with spin. DFT starts from a learned potential's guess (PET-MAD or PET-OMat) where that lies near the starting structure, and from the starting structure too where the guess goes far. A few collinear magnetic orders are tried wherever a moment survives, and the relaxation keeps the starting symmetry unless such an order lowers it. All this is at 0 K, for perfectly ordered crystals, without zero-point energy, spin–orbit coupling, a Hubbard U or long-range dispersion forces."}, "structure": {"cell": {"a": 7.254}, "sites": [["Rb", "4a", 0, 0, 0], ["Br", "4b", 0.5, 0.5, 0.5]], "relaxed_in": "RPBE", "starting_structure": "a measured one from the Crystallography Open Database", "before_relaxation": {"space_group": "Fm-3m", "cell": {"a": 6.877}, "sites": [["Rb", "4a", 0, 0, 0], ["Br", "4b", 0.5, 0.5, 0.5]]}}, "values": {"volume_Å3_per_atom": 47.71, "density_g_per_cm3": 2.88, "formation_energy_eV_per_atom": -1.767, "band_gap_eV": 4.27, "least_direct_gap_eV": 4.27, "magnetic_order": "none"}, "measured": ["Measured at an unlisted temperature: a = 6.877 Å (source paper unknown; COD 9009737). That cell is probably in the old kX units, and so may be 0.2% too short. The relaxed volume is 17.4% larger.", "That cell is probably in kX units, and so 0.2% too short, which makes its volume 0.6% too small."], "notes_on_the_results": {"notes": ["Relaxed RbBr: space group Fm-3m, 2 atoms in the primitive cell, 47.71 Å³ per atom, 2.88 g/cm³", "Neighbours: Rb has 6 Br at 3.63 Å [RbBr₆ octahedron]. Br has 6 Rb at 3.63 Å.", "Formation energy: −1.767 eV per atom, from bcc Rb (space group Im-3m) and solid Br₂ (space group Cmce).", "Magnetism: no moments survive from a start with parallel spins.", "Band gap (RPBE): 4.27 eV, direct, at Γ."]}, "run_times": {"this_calculation": ["RPBE single point (2 atoms, 5×5×5 k-mesh, spin-polarised): 2 s on 4 vCPUs (Intel Xeon).", "RPBE relaxation, 2 runs (2 atoms): 4 s (5×5×5 k-mesh, 8 steps) and 4 s (432 k-points, 2 steps) on 4 vCPUs (Intel Xeon).", "RPBE single point with band energies, 2 runs (2 atoms, 5×5×5 k-mesh): 1 s (bands at 2 k-points) and 3 s (bands at 29 k-points) on 4 vCPUs (Intel Xeon).", "Together these used 56 vCPU-seconds."]}}